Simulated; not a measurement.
{"formula": "La2PdGa3", "space_group": "Fmmm", "property": "orbital make-up of the electronic states", "method": {"name": "r²SCAN, with Löwdin's projections of the states", "program": "our DFT code", "known_error": "In our tests on 61 crystals, our DFT code and VASP agreed within 0.05 eV on a centre and 1 point on a share nine times in ten, but another choice of orbitals often changes a share by 10 to 60% of itself, and typically moves a centre by 0.1 eV, or by 0.3 for an early metal's d and 0.7 for a metal's p."}, "notes": ["Our DFT code projects the states on free atoms' orbitals, made orthogonal by Löwdin's method, and our own script averages over energy, so counts and shares are approximate.", "A shell's centre is the mean energy of the middle 80% of its filled states, over all its element's atoms, and its marks are the means around their 10% and 90% points. Its count includes its share of the bonds, so a formally empty shell has one too.", "Energies are from the Fermi level, and states are counted down to −12 eV, or −17 for La 5d, Ga 4s and Ga 4p. A shell may have gaps between its marks, so its centre is a mean and needn't be a level. Weight in a distant band can pull a mark far out, and the centre too.", "Densities of states are of both spins, and are converged to about 5%, except beside narrow peaks and in dips. Those at the Fermi level are averaged over about 0.1 eV, so beside a steep edge they take in its tail.", "The rest of the states lies in shells that aren't named, such as most elements' outer s, or in no orbital, as between the atoms. Most metals' empty p shells aren't projected on, so their neighbours' counts and shares take in part of that weight.", "The d shell of La is wide enough to take in part of the neighbours' states, so its weight in the filled states and at the Fermi level can be too high.", "The f shell of La is empty in the free atom, so its count is mixed in from other states, and its weight in the filled states and at the Fermi level depends much on the projection."], "values": {"filled_shells": {"La 5d": {"electrons_per_atom": 2.0, "centre_eV": -2.06, "lower_mark_eV": -6.3, "upper_mark_eV": -0.2}, "La 4f": {"electrons_per_atom": 0.1, "centre_eV": -1.4, "lower_mark_eV": -4.2, "upper_mark_eV": -0.1}, "Pd 4d": {"electrons_per_atom": 9.2, "centre_eV": -3.05, "lower_mark_eV": -3.8, "upper_mark_eV": -2.2}, "Ga 4s": {"electrons_per_atom": 1.1, "centre_eV": -6.31, "lower_mark_eV": -8.1, "upper_mark_eV": -2.6}, "Ga 4p": {"electrons_per_atom": 2.2, "centre_eV": -2.03, "lower_mark_eV": -6.0, "upper_mark_eV": -0.3}}, "states_at_the_fermi_level_per_eV_per_atom": 0.69, "mean_states_per_eV_per_atom_in_ranges_from_the_fermi_level": {"−1.5 to 0 eV": 0.69, "−0.3 to 0 eV": 0.74, "0 to 0.3 eV": 0.66, "0 to 1.5 eV": 0.53}, "shares_at_the_fermi_level_percent": {"Ga 4p": 42, "La 5d": 41, "Pd 4d": 7, "La 4f": 5, "Ga 4s": 2, "the rest": 4}, "states_at_the_fermi_level_per_eV_per_atom_of_its_element": {"La 5d": 0.83, "La 4f": 0.095, "Pd 4d": 0.27, "Ga 4s": 0.022, "Ga 4p": 0.58}}, "structure": {"cell": {"a": 8.233, "b": 8.889, "c": 15.409}, "sites": [["La", "8f", 0.25, 0.25, 0.25], ["La", "8g", 0.2316, 0, 0], ["Pd", "8i", 0, 0, 0.1675], ["Ga", "8i", 0, 0, 0.3356], ["Ga", "16m", 0, 0.2439, 0.4168]], "relaxed_in": "r²SCAN", "starting_structure": "a calculated one from the Alexandria database"}, "ground_state": {"method": "r²SCAN", "program": "our DFT code", "energy_above_hull_meV_per_atom": 38, "magnetic_order": "none"}, "notes_on_the_results": {"notes": ["Within 1.5 eV of the Fermi level the density of states, per eV and atom and averaged over about 0.1 eV, is highest (1.00) at −0.45 eV. It stays above half of that from −1.38 to +0.38 eV. Within 1.5 eV of the Fermi level it is lowest (0.31) at the upper end of that range."]}, "run_times": {"this_property": ["Our DFT code, r²SCAN single point with density of states (12 atoms, 7×7×7 k-mesh, 12×12×12 k-mesh for the density of states): 57 s on 16 vCPUs (AMD EPYC)."]}}